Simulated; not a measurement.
{"formula": "ZnAl2S4", "space_group": "Fd-3m", "property": "point defect", "of": {"defect": "S vacancy"}, "method": {"name": "DD-RSH-CAM supercell at one k-point, with the atoms held where r²SCAN left them after a search in PBEsol, and corrected for its size", "program": "VASP 6.6.1, with our DFT code for the band gap and the permittivities, and pydefect 0.10.1 for the correction", "known_error": "Seven anion vacancies' levels were 0.2 eV from measured ones on average."}, "notes": ["Charges from +2 to 0 were calculated, in a supercell of 56 atoms whose images lie 10.0 Å apart. There, at one mean-value k-point, away from Γ, VASP relaxed eight defect structures with PBEsol, and then, with r²SCAN, the best at each charge that the defect held. A relaxation stops, often at its first step in the second functional, once it is predicted to gain under 4 meV more in the first or 8 meV in the second, and that gain is counted. One that runs out of steps may have up to 50 meV left. The size correction (after Kumagai and Oba) uses a static permittivity of 10.6.", "Only the nearest neighbours are listed, so longer bonds may be left out.", "The remaining notes are on the crystal's structure and ground state.", "The gap in r²SCAN is typically 20 to 30% too narrow, by our tests."], "caution": "Some of these results are doubtful; see the notes after them.", "structure": {"origin_choice": 2, "cell": {"a": 10.017}, "sites": [["Zn", "8a", 0.125, 0.125, 0.125], ["Al", "16d", 0.5, 0.5, 0.5], ["S", "32e", 0.2593, 0.2593, 0.2593]], "relaxed_in": "r²SCAN", "starting_structure": "a measured one from the Crystallography Open Database"}, "values": {"host_band_gap_eV": 3.86, "stable_charges": [2, 0], "further_charges_may_be_stable": true, "transition_levels": [{"charges": "+2/0", "above_valence_band_eV": 2.41, "below_conduction_band_eV": 1.45}]}, "ground_state": {"method": "r²SCAN", "program": "our DFT code", "energy_above_hull_meV_per_atom": 0, "magnetic_order": "none"}, "notes_on_the_results": {"notes": ["VASP then ran DD-RSH-CAM on three of the defect's structures and on the perfect cell, with the atoms held. Those are the states that were stable in r²SCAN or might become so, and the hybrid hasn't tested any other charge. The valence-band top is the perfect cell's highest level, moved by r²SCAN's step from its k-point to the true top, and the gap of 3.9 eV is DD-RSH-CAM's by our DFT code. DD-RSH-CAM's share of exact exchange falls from 100% at short range to 17% at long range, which is the inverse of the crystal's electronic permittivity, and is half way between at 0.4 Å.", "As the Fermi level rises through the gap, the defect's charge goes from +2 to 0. (+2/0) lies 2.41 eV above the valence-band top and 1.45 eV below the conduction-band bottom. It takes more than one electron at once (negative U), and there the charge +1 lies 0.16 eV higher. No negative state was found to be stable in the gap.", "Counting from the valence-band top, the study from r²SCAN's energies, in HSE06's gap of 3.4 eV, has (+2/0) at 2.16 eV. That puts (+2/0) 1.27 eV below HSE06's conduction-band bottom.", "At a charge of +2, its nearest Zn (at first 2.33 Å away) moves about 0.65 Å outwards, and its 3 nearest Al (at first 2.41 Å away) move about 0.3 Å outwards. At a charge of 0, one Zn atom nearby moves 1.1 Å towards the site, and then has 3 S at 2.79 to 2.91 Å and 3 Al at 3.28 to 3.39 Å.", "No run was made at a negative charge, since the search stops where PBEsol shows no level of the defect's own for more electrons, so such a state isn't ruled out."]}, "run_times": {"this_property": ["Our DFT code, r²SCAN DFPT permittivity and Born charges with their ground state (14 atoms, 4×4×4 k-mesh, further k-points of its own for the field's response): 13 s on 16 vCPUs (AMD EPYC).", "Our DFT code, RPA@r²SCAN dielectric matrix at one q-point with its ground state (14 atoms, 4 k-points, 1,048 empty bands, 150 eV screening cutoff): 24 s on 16 vCPUs (AMD EPYC).", "Our DFT code, DD-RSH-CAM single point (14 atoms, 4×4×4 k-mesh): 21 s on 16 vCPUs (AMD EPYC).", "Our DFT code, DD-RSH-CAM's screened stand-in single point with band energies (14 atoms, 4×4×4 k-mesh, bands at 1 k-point): 42 s on 16 vCPUs (AMD EPYC).", "Our DFT code, r²SCAN single point (14 atoms, 4×4×4 k-mesh): 5 s on 4 vCPUs (Intel Xeon).", "Our DFT code, HSE06 single point with band energies (14 atoms, 4×4×4 k-mesh, bands at 1 k-point): 45 s on 16 vCPUs (Intel Xeon).", "Our DFT code, r²SCAN single point with band energies (14 atoms, 4×4×4 k-mesh, bands at 4 k-points): 5 s on 4 vCPUs (Intel Xeon).", "Our DFT code, r²SCAN DFPT Γ-point phonons, permittivity and Born charges with their ground state (14 atoms, 4×4×4 k-mesh, further k-points of its own for the field's response): 23 s on 16 vCPUs (Intel Xeon).", "pydefect, finite-size charge corrections, 9 runs: 2 to 3 s each on 4 vCPUs, summing to 22 s.", "Its runs, timed or not, include those on the perfect crystal, and the semilocal search for the defect's structures."]}}